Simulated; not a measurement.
{"formula": "Pd(SeO3)2", "space_group": "P2_1/c", "property": "surface energy and band edges", "of": {"face": "(0 1 0)", "termination": "O, with O at 1.28 Å, Se at 1.64 Å, O at 1.73 Å and Pd at 2.86 Å beneath it as cut"}, "method": {"name": "r²SCAN on a slab, with HSE06 for the band edges that are marked so", "program": "dft", "known_error": "In our tests on ten faces, ionisation energies were on average 0.4 eV off in HSE06 and 0.8 in r²SCAN, and up to 1.1 and 1.7 too low (MgO), and seven faces' affinities 0.3 and 0.4 eV off on average, and up to 0.9 and 1.2; the surface energy is untested."}, "notes": ["The band edges are the crystal's own, and leave out the face's states in the gap.", "The cut isn't flat, but goes round some atoms.", "The cut breaks 5.2 Pd–O (1.99 Å) bonds per nm², for the two new faces together.", "The slab is bare and stoichiometric. A learned potential (PET-OMat) chose its cut and starting positions, from which r²SCAN relaxed it, with its middle held. A reconstruction may have been missed.", "The remaining notes are on the crystal's structure and ground state.", "In our tests on compounds of Rh, Ir, Pd, Pt or Au with oxygen or a halogen, the gap in r²SCAN was typically 30 to 50% narrower than HSE06's, which may itself be too wide."], "values": {"surface_energy_J_per_m2": 0.97, "ionisation_energy_eV": 9.35, "electron_affinity_eV": 7.7, "ionisation_energy_hse06_eV": 10.58, "electron_affinity_hse06_eV": 7.75, "gap_at_face_eV": 0.32, "filled_surface_states_above_valence_top_eV": 0.69, "empty_surface_states_below_conduction_bottom_eV": 0.63, "tensile_surface_stress_averaged_over_directions_N_per_m": 0.1, "outer_atoms_move_out_from_slab_middle_A": {"O": 0.33}}, "structure": {"cell": {"a": 5.167, "b": 6.817, "c": 8.926, "beta": 124.27}, "sites": [["Pd", "2a", 0, 0, 0], ["Se", "4e", 0.3226, 0.1797, 0.8078], ["O", "4e", 0.1991, 0.0801, 0.2573], ["O", "4e", 0.2847, 0.7319, 0.5816], ["O", "4e", 0.3181, 0.166, 1.0007]], "relaxed_in": "r²SCAN", "starting_structure": "a guess, made by putting other elements into another crystal's structure, and relaxing or resizing it with learned potentials", "slab": {"atoms": 54, "thickness_A": 20.4, "surface_cell": {"a": 5.17, "b": 7.38, "gamma": 91.1}}}, "ground_state": {"method": "r²SCAN", "program": "dft", "energy_above_hull_meV_per_atom": 0, "magnetic_order": "none"}, "run_times": {"this_property": ["The learned potential PET-OMat, first guess at the structure, which DFT may not use (18 atoms): 11 s on 4 vCPUs (AMD EPYC).", "The learned potential PET-OMat, screening and relaxations of candidate slabs, 3 runs (at most 128 atoms): from 1.9 min (1 face) to 14 min (13 faces) on 16 vCPUs (AMD EPYC), summing to 18 min.", "r²SCAN relaxation in a fixed cell, 9 runs (cell with vacuum): from 43 s (36 atoms, 12 k-points, 8 steps) to 2.8 min (108 atoms, 12 k-points, 8 steps) on 16 vCPUs (AMD EPYC), summing to 13 min.", "r²SCAN single point, 4 runs: from 13 s (18 atoms, 48 k-points) to 42 s (36 atoms, 12 k-points, cell with vacuum) on 4 vCPUs (AMD EPYC), summing to 1.8 min.", "r²SCAN single point, 12 runs: from 13 s (36 atoms, 75 k-points) to 2.9 min (72 atoms, 66 k-points, cell with vacuum) on 16 vCPUs (AMD EPYC), summing to 11 min.", "r²SCAN single point with band energies, 4 runs (cell with vacuum): from 57 s (54 atoms, 12 k-points, bands at 22 k-points) to 4.5 min (72 atoms, 66 k-points, bands at 22 k-points) on 16 vCPUs, summing to 11 min.", "r²SCAN single point with band energies, 2 runs (18 atoms, 36 k-points, bands at 1 k-point): 8 s each on 4 vCPUs (AMD EPYC).", "HSE06 single point with band energies (18 atoms, 36 k-points, bands at 4 k-points): 22 s on 16 vCPUs (AMD EPYC).", "HSE06 single point, 4 runs (cell with vacuum): from 46 s (36 atoms, 6 k-points) to 3.8 min (72 atoms, 6 k-points) on 16 vCPUs (AMD EPYC), summing to 9.9 min.", "Together these used 17 vCPU-hours.", "These runs were for 4 cuts of its faces together."]}}